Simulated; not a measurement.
{"formula": "NiV3O8", "space_group": "P1", "property": "band gap", "method": {"name": "HSE06, without phonons or spin–orbit coupling", "program": "dft", "known_error": "In our tests on 44 magnetic insulators of 3d metals, HSE06 missed the measured gap, mostly an edge of absorption, by 0.7 eV on average, and was usually too wide."}, "notes": ["The least direct gap is taken within one spin.", "HSE06's band edges were sought on its k-mesh, at points where the ground state's bands lie at or near their edges, and where its own levels pointed to a narrower gap. So a place that symmetry doesn't fix is usually taken from those bands, and is only rough.", "HSE06 can hold up moments and open a false gap in a compound that is really a metal, as many with one d electron or a mixed valence are.", "Coordinates of k are in the reciprocal axes of the conventional cell.", "The remaining notes are on the crystal's structure and ground state.", "r²SCAN+U can choose the wrong magnetic order, or give one to a crystal that really has none."], "caution": "The crystal's structure or ground state is in some doubt; see the notes after the results.", "values": {"band_gap_eV": 2.05, "gap_type": "indirect", "valence_top_at": "near k = (0.5, 0, −0.17)", "conduction_bottom_at": "zone-boundary point k = (0, 0.5, 0)", "least_direct_gap_eV": 2.33, "least_direct_gap_at": "zone-boundary point k = (0.5, 0, −0.5)", "sizes_of_the_largest_moments_within_atomic_spheres_μB": {"Ni": 1.68, "V": 0.74}}, "structure": {"cell": {"a": 3.796, "b": 6.261, "c": 6.298, "alpha": 74.3, "beta": 89.87, "gamma": 72.44}, "sites": [["Ni", "1a", 0, 0, 0], ["V", "1a", 0.5795, 0.828, 0.396], ["V", "1a", 0.7534, 0.6079, 0.9815], ["V", "1a", 0.8797, 0.2129, 0.4138], ["O", "1a", 0.0441, 0.9005, 0.3517], ["O", "1a", 0.1702, 0.6491, 0.9855], ["O", "1a", 0.4182, 0.1525, 0.3794], ["O", "1a", 0.5441, 0.9052, 0.0588], ["O", "1a", 0.6432, 0.7034, 0.6805], ["O", "1a", 0.7376, 0.5183, 0.3314], ["O", "1a", 0.8484, 0.3159, 0.0434], ["O", "1a", 0.9219, 0.142, 0.6801]], "relaxed_in": "r²SCAN+U (U = 2.4 eV on Ni and 1 eV on V)", "starting_structure": "a calculated one from the Alexandria database"}, "ground_state": {"method": "r²SCAN+U", "program": "dft", "energy_above_hull_meV_per_atom": 51, "band_gap_eV": 0.82, "magnetic_order": "ferromagnetic", "kind_of_order_is_decided_in_this_method": false}, "notes_on_the_results": {"notes": ["Both edges belong to the majority spin.", "The remaining notes are on the crystal's structure and ground state.", "The crystal's relaxation began in space group Cm with 12 atoms in the primitive cell, and didn't keep that symmetry.", "The magnetic order is undecided, since the lowest states are too close to rank with confidence."]}, "run_times": {"this_property": ["HSE06 single point with band energies (12 atoms, 72 k-points, bands at 5 k-points, spin-polarised): 62 s on 16 vCPUs (AMD EPYC)."]}}